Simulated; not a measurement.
{"series": "Al0.67Sc0.33N with n La on cation sites, in a cell of 48 formula units, as a film at -3% strain", "what_changes": "the number n", "about": "These values are gathered from the members' own records, and the series may have further members that aren't given here. A pair of members is compared in the methods that have both. The methods disagree on it if two put it in opposite orders, each by more than any stated margin, and it's otherwise too close to tell if one is within that margin. Signs are counted likewise. A percentage is null where the mean size is within the margin. Agreement between methods doesn't show that they're right.", "quantities": [{"quantity": "the wurtzite phase's gap, in eV", "methods_and_checks": ["DFT, from structures that the learned potential PET-MAD proposed. Each semilocal functional has its own relaxations, and any other method is a single point on those of r²SCAN+rVV10. A film is a bulk cell, strained from its own composition's stress-free wurtzite phase. The gap counts a defect's level. The nearest checks against measurements follow. The HSE06 gap, against AlScN, AlBN, AlYN and ZnMgO films: 12% off on 13 values (mark 10%); the changes are 39% off; 7 of 8 go the right way. This missed our marks."], "members": [{"member": "n = 0 (Al32Sc16N48)", "r²SCAN+rVV10": 3.96, "r²SCAN": 3.98, "PBEsol": 3.52, "LDA": 3.49, "HSE06": 4.86}, {"member": "n = 4 (Al28Sc16La4N48)", "r²SCAN+rVV10": 2.98, "r²SCAN": 3.0, "PBEsol": 2.6, "LDA": 2.57, "HSE06": 3.82}, {"member": "n = 8 (Al24Sc16La8N48)", "r²SCAN+rVV10": 2.48, "r²SCAN": 2.53, "PBEsol": 2.1, "LDA": 2.07, "HSE06": 3.25}], "agreement": {"margin": 0.03, "all methods": {"on_each_member's_sign": {"agree": 3, "disagree": 0}, "on_each_pair's_order": {"agree": 3, "disagree": 0}}, "r²SCAN against r²SCAN+rVV10": {"on_each_member's_sign": {"agree": 3, "disagree": 0}, "on_each_pair's_order": {"agree": 3, "disagree": 0}, "mean_difference": 0.03, "mean_absolute_difference_as_percent_of_the_mean_size": 1.0, "mean_absolute_difference_in_changes_between_members_as_percent_of_their_mean_size": 2.0}, "PBEsol against r²SCAN+rVV10": {"on_each_member's_sign": {"agree": 3, "disagree": 0}, "on_each_pair's_order": {"agree": 3, "disagree": 0}, "mean_difference": -0.4, "mean_absolute_difference_as_percent_of_the_mean_size": 12.7, "mean_absolute_difference_in_changes_between_members_as_percent_of_their_mean_size": 4.1}, "LDA against r²SCAN+rVV10": {"on_each_member's_sign": {"agree": 3, "disagree": 0}, "on_each_pair's_order": {"agree": 3, "disagree": 0}, "mean_difference": -0.43, "mean_absolute_difference_as_percent_of_the_mean_size": 13.7, "mean_absolute_difference_in_changes_between_members_as_percent_of_their_mean_size": 4.1}, "HSE06 against r²SCAN+rVV10": {"on_each_member's_sign": {"agree": 3, "disagree": 0}, "on_each_pair's_order": {"agree": 3, "disagree": 0}, "mean_difference": 0.837, "mean_absolute_difference_as_percent_of_the_mean_size": 26.6, "mean_absolute_difference_in_changes_between_members_as_percent_of_their_mean_size": 8.8}}}, {"quantity": "the barrier to uniform reversal by the layered hexagonal structure, in meV per formula unit", "methods_and_checks": ["DFT, from structures that the learned potential PET-MAD proposed. Each semilocal functional has its own relaxations, and any other method is a single point on those of r²SCAN+rVV10. A film is a bulk cell, strained from its own composition's stress-free wurtzite phase. A barrier is its top over the starting state, so it leaves out the larger climb from any lower structure on the way. Barriers have no measured values. The nearest checks against measurements follow, for r²SCAN+rVV10. The steepest slope of a uniform reversal's energy against its polarisation, in stress-free cells, against alloy films' coercive fields: 4.0 times as large on 9 values (mark 50%). This missed our marks. In clamped AlScN it's 6 times. Films switch by nuclei and moving walls. That slope's relative changes, against those of coercive fields: the changes are 39% off; 12 of 14 go the right way. This met our marks."], "members": [{"member": "n = 0 (Al32Sc16N48)", "r²SCAN+rVV10": 467.8, "r²SCAN": 476.7, "PBEsol": 417.3, "LDA": 415.9, "HSE06": 462.3}, {"member": "n = 4 (Al28Sc16La4N48)", "r²SCAN+rVV10": 457.6, "r²SCAN": 449.3, "PBEsol": 432.7, "LDA": 445.6, "HSE06": 453.0}, {"member": "n = 8 (Al24Sc16La8N48)", "r²SCAN+rVV10": 379.0, "r²SCAN": 375.3, "PBEsol": 347.5, "LDA": 351.7, "HSE06": 380.5}], "agreement": {"margin": 2.0, "all methods": {"on_each_member's_sign": {"agree": 3, "disagree": 0}, "on_each_pair's_order": {"agree": 2, "disagree": 1}}, "r²SCAN against r²SCAN+rVV10": {"on_each_member's_sign": {"agree": 3, "disagree": 0}, "on_each_pair's_order": {"agree": 3, "disagree": 0}, "mean_difference": -1.03, "mean_absolute_difference_as_percent_of_the_mean_size": 1.6, "mean_absolute_difference_in_changes_between_members_as_percent_of_their_mean_size": 19.4}, "PBEsol against r²SCAN+rVV10": {"on_each_member's_sign": {"agree": 3, "disagree": 0}, "on_each_pair's_order": {"agree": 2, "disagree": 1}, "mean_difference": -35.6, "mean_absolute_difference_as_percent_of_the_mean_size": 8.2, "mean_absolute_difference_in_changes_between_members_as_percent_of_their_mean_size": 28.8}, "LDA against r²SCAN+rVV10": {"on_each_member's_sign": {"agree": 3, "disagree": 0}, "on_each_pair's_order": {"agree": 2, "disagree": 1}, "mean_difference": -30.4, "mean_absolute_difference_as_percent_of_the_mean_size": 7.0, "mean_absolute_difference_in_changes_between_members_as_percent_of_their_mean_size": 44.9}, "HSE06 against r²SCAN+rVV10": {"on_each_member's_sign": {"agree": 3, "disagree": 0}, "on_each_pair's_order": {"agree": 3, "disagree": 0}, "mean_difference": -2.87, "mean_absolute_difference_as_percent_of_the_mean_size": 0.9, "mean_absolute_difference_in_changes_between_members_as_percent_of_their_mean_size": 7.9}}}, {"quantity": "the barrier on the lowest free path found, in meV per formula unit", "methods_and_checks": ["DFT, from structures that the learned potential PET-MAD proposed. Each semilocal functional has its own relaxations, and any other method is a single point on those of r²SCAN+rVV10. A film is a bulk cell, strained from its own composition's stress-free wurtzite phase. A barrier is its top over the starting state, so it leaves out the larger climb from any lower structure on the way. On a free path the rows of atoms needn't reverse in step, so its barrier depends on the cell's size. The main method is r²SCAN+rVV10. The other methods have only the saddle that is highest in the main one. Barriers have no measured values. The nearest checks against measurements follow, for r²SCAN+rVV10. The steepest slope of a uniform reversal's energy against its polarisation, in stress-free cells, against alloy films' coercive fields: 4.0 times as large on 9 values (mark 50%). This missed our marks. In clamped AlScN it's 6 times. Films switch by nuclei and moving walls. That slope's relative changes, against those of coercive fields: the changes are 39% off; 12 of 14 go the right way. This met our marks."], "members": [{"member": "n = 0 (Al32Sc16N48)", "r²SCAN+rVV10": 68.8, "r²SCAN": 63.2, "PBEsol": 69.0, "LDA": 73.8, "HSE06": 61.2}, {"member": "n = 4 (Al28Sc16La4N48)", "r²SCAN+rVV10": 54.7, "r²SCAN": 50.2, "PBEsol": 53.2, "LDA": 56.6, "HSE06": 48.5}, {"member": "n = 8 (Al24Sc16La8N48)", "r²SCAN+rVV10": 40.3, "r²SCAN": 36.9, "PBEsol": 37.6, "LDA": 39.1, "HSE06": 35.7}], "agreement": {"margin": 2.0, "all methods": {"on_each_member's_sign": {"agree": 3, "disagree": 0}, "on_each_pair's_order": {"agree": 3, "disagree": 0}}, "r²SCAN against r²SCAN+rVV10": {"on_each_member's_sign": {"agree": 3, "disagree": 0}, "on_each_pair's_order": {"agree": 3, "disagree": 0}, "mean_difference": -4.5, "mean_absolute_difference_as_percent_of_the_mean_size": 8.2, "mean_absolute_difference_in_changes_between_members_as_percent_of_their_mean_size": 7.7}, "PBEsol against r²SCAN+rVV10": {"on_each_member's_sign": {"agree": 3, "disagree": 0}, "on_each_pair's_order": {"agree": 3, "disagree": 0}, "mean_difference": -1.33, "mean_absolute_difference_as_percent_of_the_mean_size": 2.7, "mean_absolute_difference_in_changes_between_members_as_percent_of_their_mean_size": 10.2}, "LDA against r²SCAN+rVV10": {"on_each_member's_sign": {"agree": 3, "disagree": 0}, "on_each_pair's_order": {"agree": 3, "disagree": 0}, "mean_difference": 1.9, "mean_absolute_difference_as_percent_of_the_mean_size": 4.9, "mean_absolute_difference_in_changes_between_members_as_percent_of_their_mean_size": 21.8}, "HSE06 against r²SCAN+rVV10": {"on_each_member's_sign": {"agree": 3, "disagree": 0}, "on_each_pair's_order": {"agree": 3, "disagree": 0}, "mean_difference": -6.13, "mean_absolute_difference_as_percent_of_the_mean_size": 11.2, "mean_absolute_difference_in_changes_between_members_as_percent_of_their_mean_size": 10.5}}}, {"quantity": "the polarisation that reverses by the layered hexagonal structure, in μC/cm²", "methods_and_checks": ["DFT, from structures that the learned potential PET-MAD proposed. Each semilocal functional has its own relaxations, and any other method is a single point on those of r²SCAN+rVV10. A film is a bulk cell, strained from its own composition's stress-free wurtzite phase. The nearest checks against measurements follow, for r²SCAN+rVV10. The polarisation, against the remanent one of AlScN, AlBN, AlYN, AlGdN, GaScN and ZnMgO films: 7% off on 15 values (mark 10%); the changes are 37% off; 6 of 6 go the right way. This met our marks."], "members": [{"member": "n = 0 (Al32Sc16N48)", "r²SCAN+rVV10": 129.2, "r²SCAN": 129.3, "PBEsol": 128.2, "LDA": 129.6}, {"member": "n = 4 (Al28Sc16La4N48)", "r²SCAN+rVV10": 121.8, "r²SCAN": 121.6, "PBEsol": 120.9, "LDA": 122.4}, {"member": "n = 8 (Al24Sc16La8N48)", "r²SCAN+rVV10": 112.7, "r²SCAN": 112.5, "PBEsol": 111.8, "LDA": 113.4}], "agreement": {"margin": 0.3, "all methods": {"on_each_member's_sign": {"agree": 3, "disagree": 0}, "on_each_pair's_order": {"agree": 3, "disagree": 0}}, "r²SCAN against r²SCAN+rVV10": {"on_each_member's_sign": {"agree": 3, "disagree": 0}, "on_each_pair's_order": {"agree": 3, "disagree": 0}, "mean_difference": -0.1, "mean_absolute_difference_as_percent_of_the_mean_size": 0.1, "mean_absolute_difference_in_changes_between_members_as_percent_of_their_mean_size": 1.8}, "PBEsol against r²SCAN+rVV10": {"on_each_member's_sign": {"agree": 3, "disagree": 0}, "on_each_pair's_order": {"agree": 3, "disagree": 0}, "mean_difference": -0.933, "mean_absolute_difference_as_percent_of_the_mean_size": 0.8, "mean_absolute_difference_in_changes_between_members_as_percent_of_their_mean_size": 0.6}, "LDA against r²SCAN+rVV10": {"on_each_member's_sign": {"agree": 3, "disagree": 0}, "on_each_pair's_order": {"agree": 3, "disagree": 0}, "mean_difference": 0.567, "mean_absolute_difference_as_percent_of_the_mean_size": 0.5, "mean_absolute_difference_in_changes_between_members_as_percent_of_their_mean_size": 1.8}}}]}